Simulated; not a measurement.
{"formula": "Na3CdIn3Cl8", "space_group": "R-3m", "property": "orbital make-up of the electronic states", "method": {"name": "r²SCAN+rVV10, with Löwdin's projections of the states", "program": "our DFT code", "known_error": "In our tests on 61 crystals, our DFT code and VASP agreed within 0.05 eV on a centre and 1 point on a share nine times in ten, but another choice of orbitals often changes a share by 10 to 60% of itself, and typically moves a centre by 0.1 eV, or by 0.3 for an early metal's d and 0.7 for a metal's p."}, "notes": ["Our DFT code projects the states on free atoms' orbitals, made orthogonal by Löwdin's method, and our own script averages over energy, so counts and shares are approximate.", "A shell's centre is the mean energy of the middle 80% of its filled states, over all its element's atoms, and its marks are the means around their 10% and 90% points. Its count includes its share of the bonds, so a formally empty shell has one too.", "In our tests against measurement (in arXiv:1505.05245 and arXiv:2007.11150), r²SCAN put the d states of Zn and Cd 1.6 to 3.2 eV too high.", "Energies are from the valence-band top, and states are counted down to −17 eV. A shell may have gaps between its marks, so its centre is a mean and needn't be a level. Weight in a distant band can pull a mark far out, and the centre too.", "The shares of the highest filled and the lowest empty state are means over any states that are degenerate with them. Those within 0.3 eV can differ, since a flatter band nearby can outweigh that state.", "The rest of the states lies in shells that aren't named, such as most elements' outer s, or in no orbital, as between the atoms. Most metals' empty p shells aren't projected on, so their neighbours' counts and shares take in part of that weight.", "These states are calculated without spin–orbit coupling, which would split In 5p.", "The remaining notes are on the crystal's structure and ground state.", "The gap of a halide in r²SCAN+rVV10 is typically 25 to 35% too narrow, by our tests."], "structure": {"cell": {"a": 7.965, "c": 22.285}, "sites": [["Na", "9d", 0.5, 0, 0.5], ["Cd", "3b", 0, 0, 0.5], ["In", "9e", 0.5, 0, 0], ["Cl", "6c", 0, 0, 0.236], ["Cl", "18h", 0.1586, 0.8414, 0.5671]], "relaxed_in": "r²SCAN+rVV10", "starting_structure": "a calculated one from the Alexandria database"}, "values": {"filled_shells": {"Cd 4d": {"electrons_per_atom": 10.0, "centre_eV": -7.56, "lower_mark_eV": -7.7, "upper_mark_eV": -7.2}, "In 5s": {"electrons_per_atom": 1.9, "centre_eV": -1.99, "lower_mark_eV": -4.4, "upper_mark_eV": -0.1}, "In 5p": {"electrons_per_atom": 0.8, "centre_eV": null, "lower_mark_eV": null, "upper_mark_eV": -2.1}, "Cl 3p": {"electrons_per_atom": 5.6, "centre_eV": -2.47, "lower_mark_eV": -3.8, "upper_mark_eV": -1.3}}, "shares_within_0.3_eV_of_the_valence_band_top_percent": {"In 5s": 49, "Cl 3p": 48, "In 5p": 1, "the rest": 2}, "shares_within_0.3_eV_of_the_conduction_band_bottom_percent": {"In 5p": 74, "Cl 3p": 15, "In 5s": 1, "the rest": 9}, "shares_of_the_highest_filled_state_percent": {"Cl 3p": 61, "In 5s": 38, "the rest": 1}, "shares_of_the_lowest_empty_state_percent": {"In 5p": 75, "Cl 3p": 15, "the rest": 9}}, "ground_state": {"method": "r²SCAN+rVV10", "program": "our DFT code", "energy_above_hull_meV_per_atom": 50, "magnetic_order": "none"}, "notes_on_the_results": {"notes": ["Part of In 5p lies far down, among the s bands, which pull its lower mark down to −14.7 eV, and can pull its centre too, which comes out at −4.83 eV, so neither is given as a value."]}, "run_times": {"this_property": ["Our DFT code, r²SCAN+rVV10 single point with density of states (15 atoms, 4×4×4 k-mesh, 9×9×9 k-mesh for the density of states): 36 s on 16 vCPUs (Intel Xeon)."]}}